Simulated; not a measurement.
{"formula": "RhIr2Pt", "space_group": "Pmm2", "property": "relaxed structure and formation energy", "method": {"name": "r²SCAN", "program": "dft", "known_error": "On alloys and other crystals with few anions or none in our tests, it missed measured formation enthalpies by 0.05 eV per atom and volumes by 1.5% on average. Its competing phases and elements may have used any of our builds. Put on one zero, their energies agreed within 0.13 meV per atom in nine of ten, but about one magnetic run in fifty ended in another state."}, "notes": ["A learned potential took the relaxation's first steps, and DFT finished it. No distortion of lower symmetry was looked for, except any that an order of spins or orbitals brings, so the crystal may be unstable against one.", "The values with spin–orbit coupling rest on a further run, with no atom moved. All the others leave it out.", "The hull is built from a list of measured and predicted phases of these elements, in the same method. Most of those were relaxed by a learned potential and then loosely by DFT, which in a few left the potential's cell as it was.", "In our tests the cohesive energies of 22 transition metals missed by 0.4 eV per atom on average, and a compound carries its elements' errors in proportion.", "The states at the Fermi level are averaged over about 0.1 eV.", "A label such as Ir1 counts that element's sites, in the structure's order.", "The formation energy is relative to fcc Rh, fcc Ir and fcc Pt.", "Our list of phases has no other structure of this formula, so none was compared."], "values": {"formation_energy_eV_per_atom": 0.0, "energy_above_hull_meV_per_atom": 26, "cohesive_energy_eV_per_atom": 6.34, "band_gap_eV": 0.0, "states_at_fermi_level_per_eV_per_atom": 0.99, "unenhanced_sommerfeld_coefficient_mJ_per_K2_per_mol_of_atoms": 2.33, "density_g_per_cm3": 19.77, "volume_Å3_per_atom": 14.33, "magnetic_order": "none", "formation_energy_with_spin_orbit_eV_per_atom": -0.005, "band_gap_with_spin_orbit_eV": 0.0, "states_at_fermi_level_with_spin_orbit_per_eV_per_atom": 1.02, "dimensions_of_bonding": 3, "is_polar": true, "nearest_neighbours_Å": {"Rh–Ir": 2.66, "Ir–Ir": 2.69, "Ir–Pt": 2.72}, "neighbours": {"Rh": "6 Ir (1 at 2.66, 4 at 2.72 and 1 at 2.81 Å), 2 Rh at 2.73 Å and 4 Pt at 2.74 Å [cuboctahedron]", "Ir1": "2 Rh at 2.66 and 2.81 Å, 6 Ir (4 at 2.69 and 2 at 2.73 Å) and 4 Pt at 2.75 Å [cuboctahedron]", "Ir2": "6 Ir (4 at 2.69 and 2 at 2.73 Å), 2 Pt at 2.72 and 2.74 Å and 4 Rh at 2.72 Å [cuboctahedron]", "Pt": "6 Ir (1 at 2.72, 1 at 2.74 and 4 at 2.75 Å), 2 Pt at 2.73 Å and 4 Rh at 2.74 Å [cuboctahedron]"}, "lowest_mixture_of_other_formulas": [{"formula": "RhIr8", "space_group": "I4/mmm", "share_of_atoms": 0.476, "formation_energy_eV_per_atom": -0.012, "structure_is_from": "Alexandria"}, {"formula": "Rh2IrPt", "space_group": "P4/mmm", "share_of_atoms": 0.308, "formation_energy_eV_per_atom": -0.05, "structure_is_from": "our own calculations"}, {"formula": "RhPt4", "space_group": "I4/m", "share_of_atoms": 0.216, "formation_energy_eV_per_atom": -0.02, "structure_is_from": "Alexandria"}], "energy_above_that_mixture_meV_per_atom": 26}, "structure": {"cell": {"a": 2.726, "b": 3.849, "c": 5.463}, "sites": [["Rh", "1a", 0, 0, 0], ["Ir", "1a", 0, 0, 0.4862], ["Ir", "1d", 0.5, 0.5, 0.2477], ["Pt", "1d", 0.5, 0.5, 0.7453]], "relaxed_in": "r²SCAN", "before_relaxation": {"source": "a calculated one from the Alexandria database", "space_group": "Pmm2", "cell": {"a": 2.75, "b": 3.87, "c": 5.53}, "sites": [["Rh", "1a", 0, 0, 0], ["Ir", "1a", 0, 0, 0.4855], ["Ir", "1d", 0.5, 0.5, 0.2479], ["Pt", "1d", 0.5, 0.5, 0.7443]]}}, "notes_on_the_results": {"notes": ["No lower state came from starting with parallel or opposed spins."]}, "run_times": {"relaxation_and_ground_state": ["The learned potential PET-MAD, first guess at the structure, which DFT may not use (4 atoms): 9 s on 4 vCPUs (Intel Xeon).", "r²SCAN single point, 19 runs: from 8 s (4 atoms, 560 k-points, light settings) to 33 s (8 atoms, 280 k-points, spin-polarised, light settings) on 4 vCPUs (Intel Xeon), summing to 5.9 min.", "r²SCAN relaxation (4 atoms, 630 k-points, 6 steps): 23 s on 4 vCPUs (Intel Xeon).", "r²SCAN relaxation (4 atoms, 3,564 k-points, 5 steps): 31 s on 16 vCPUs (Intel Xeon).", "r²SCAN single point with band energies (4 atoms, 700 k-points, bands at 600 k-points): 17 s on 4 vCPUs (Intel Xeon).", "r²SCAN single point with density of states (4 atoms, 2,592 k-points): 71 s on 4 vCPUs (Intel Xeon).", "r²SCAN+SOC single point with density of states (4 atoms, 2,592 k-points): 19 s on 16 vCPUs (AMD EPYC).", "Together these used 45 vCPU-minutes."]}}